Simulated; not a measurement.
{"fragment": "NH2NH", "formula": "H3N2", "face": "Rh(211)", "about": "Part of a network of reactions for the thermal atomic layer deposition of Rh on itself. The slab was cut from the crystal at rev-vdW-DF2's lattice (a = 3.811 Å), and is 8.4 Å thick, with its lowest 50% of atoms held. It has (111) terraces three atoms wide, between (100) steps. In rev-vdW-DF2's tests of this slab with Cl, CO and an adatom, a finer k-mesh than the energies' moved an energy of adsorption by up to 0.02 eV (1.3%), a wider cell (where the site was the same) by 0.006 eV (0.4%), and more held layers by 0.03 eV (1.7%), where the percentages are of those energies' mean size. The clean slab has no moment in rev-vdW-DF2, but r²SCAN+rVV10 has a magnetic state that is 2 meV an atom lower, which isn't used.", "method": "Plane-wave PAW DFT. rev-vdW-DF2 made the structures and vibrations, from starts that learned potentials proposed, and r²SCAN+rVV10, optB88-vdW and RPBE are single points on those structures. optB88-vdW is close kin to rev-vdW-DF2, so their agreement shows little, and RPBE has no dispersion, so it binds large fragments too weakly. A star marks what is adsorbed. Each fragment is alone in its cell on a clean face, where a film that grows is crowded and rough. Energies are electronic, with no zero-point energy unless they say so. The slab is Rh72, with its lowest 36 atoms held, in a cell of 1.07 nm² by 25 Å, with a dipole correction. Its k-mesh is 2×2 shifted for structures and 3×3 for energies, which are extrapolated from a Gaussian smearing of 0.2 eV. Each energy had a search for lower electronic states. rev-vdW-DF2's also tested for a magnet, and the other methods have spin only where it found one. Free molecules and solids were relaxed in rev-vdW-DF2 too, in cells and meshes of their own, and each method has one cutoff for them and the slab. Atoms count as bonded within 1.22 times the sum of their covalent radii plus 0.1 Å, and hollows of different stacking aren't told apart. Wavenumbers are with the slab held still, so by the reduced mass the stretch of a bond to one of its atoms is too low, by up to about half where that atom is much the lighter.", "search": "The learned potential PET-MAD relaxed 40 starts, which were made by docking it at random sites. It then tried 16 changes to the lowest. Another learned potential relaxed 96 more starts. DFT relaxed 5 of the proposed structures.", "known_errors": ["Against 9 binding energies of H, O and small molecules on Ru, Rh and Ir, derived from measurements, the mean absolute error was 0.33 eV (29% of the mean size) in rev-vdW-DF2, 0.49 (43%) in r²SCAN+rVV10, 0.33 (29%) in optB88-vdW and 0.29 (25%) in RPBE. In rev-vdW-DF2, all of them were too strong. RPBE's error is mostly that of NH₃ and two alkanes, which it binds too weakly or not at all. In rev-vdW-DF2, 7 differences between them of over 0.2 eV (0.61 on average) were 25% off, and 100% had the right sign. So rev-vdW-DF2 missed our pass mark (0.2 eV and 25%, with differences under 50% off and 85% right in sign). Trends between faces are barely tested. No measured case had a halogen, a precursor or a large ligand, or was on Mo or a compound.", "A random 75 early fragments were searched again, about three times as hard and from another seed. In rev-vdW-DF2 that found a state over 0.1 eV lower (3% of a mean formation energy) in 6 of them, by at most 0.8 eV. The larger ones among them had had about 50 to 65 starts on PET-MAD, where later ones have 112."], "formation_energy_eV": {"reaction": "2 NH3(g) → NH2NH* + 1.5 H2(g)", "rev-vdW-DF2": 0.3, "r²SCAN+rVV10": 0.29, "optB88-vdW": 0.32, "RPBE": 1.3, "range": "1.01 eV, 183% of their mean size (0.03 eV without RPBE)", "signs": "agree"}, "in_rev-vdW-DF2": {"bonded": "N to 2 Rh; N to 1 Rh", "bonds_to_the_slab_Å": {"N1–Rh(s)": [2.08, 2.08], "N3–Rh(s)": [2.15]}, "own_bonds_Å": {"N1–H2": 1.03, "N1–N3": 1.45, "N3–H4": 1.03, "N3–H5": 1.03}, "bader_charge_e": -0.17, "bader_charges_e": {"N1": -0.66, "H2": 0.37, "N3": -0.66, "H4": 0.39, "H5": 0.39}, "work_function_eV": {"clean": 5.15, "with_it": 4.26}, "d_band_centre_of_the_bonded_atoms_when_clean_eV": -1.69, "largest_move_of_a_slab_atom_Å": 0.07, "wavenumbers_cm-1": "199 205 335 370 469 598 632 862 1010 1180 1263 1544 3271 3312 3371", "poses_and_their_eV_above_it_on_the_structures_mesh": [["N to 2 Rh; N to 1 Rh", 0.0], ["N to 2 Rh", 0.18], ["N to 1 Rh (×2)", 0.2], ["N to 2 Rh; N to 1 Rh", 0.25]], "structure_Å": "N1 0.00 0.00 1.50; H2 0.23 0.28 2.47; N3 -0.92 -1.13 1.47; H4 -0.51 -1.97 1.90; H5 -1.82 -0.89 1.90; Rh(s) 1.42 -0.39 0.04; Rh(s) -0.67 1.32 0.04; Rh(s) -1.02 -1.25 -0.66"}, "run_times": ["a search for a fragment's poses with the learned potential PET-MAD (77 atoms): 141 s on 16 vCPUs (AMD EPYC).", "relaxations with a learned potential, and not DFT (77 atoms): 11 s on one shared H100.", "rev-vdW-DF2 relaxation of a slab, 6 runs (72 to 77 atoms): 34 to 99 s each on 16 vCPUs (AMD EPYC).", "rev-vdW-DF2 single point on a slab, with a search for lower electronic states, 3 runs (72 to 77 atoms): 25 to 363 s each on 16 vCPUs (AMD EPYC).", "r²SCAN+rVV10 single point on a slab, with a search for lower electronic states, 2 runs (72 to 77 atoms): 122 to 138 s each on 16 vCPUs (AMD EPYC).", "optB88-vdW single point on a slab, with a search for lower electronic states, 2 runs (72 to 77 atoms): 38 to 45 s each on 16 vCPUs (AMD EPYC).", "RPBE single point on a slab, with a search for lower electronic states, 2 runs (72 to 77 atoms): 29 to 31 s each on 16 vCPUs (AMD EPYC).", "rev-vdW-DF2 force constants of an adsorbate by finite differences in the DFT code (77 atoms): 489 s on 16 vCPUs (AMD EPYC)."]}